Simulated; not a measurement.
{"material": "amorphous Ba₃₄Zr₈Te₅₈ oxide", "nominal_atomic_percent": {"Ba": 12.78, "O": 62.41, "Te": 21.8, "Zr": 3.01}, "how_its_cells_were_made": "The learned potential PET-MAD-S 1.6 cooled 6 melts of about 101 atoms (starting temperature 3400 to 3800 K) at 74 to 84 K/ps, with its pressure corrected to DFT's, to 45% of their starting temperature, and then to 300 K in a few ps. VASP, in r²SCAN+rVV10 without spin, then relaxed each glass's atoms and volume at 0 K. Springs kept the hot anions from pairing. So fast a quench leaves more disorder than a real glass has, and the composition may really crystallise or unmix.", "cell": "Number 1 of 6. One cell's values scatter about the glass's.", "atoms_in_the_cell": {"Ba": 13, "O": 63, "Te": 22, "Zr": 3}, "structure": {"method": "A learned potential's quench, last relaxed in r²SCAN+rVV10 by our DFT code.", "cubic_cell_side_angstrom": 12.317, "positions_angstrom": {"Ba": [[8.71, 0.22, 11.23], [6.57, 4.91, 1.62], [3.28, 7.63, 3.1], [2.1, 4.65, 0.67], [12.09, 10.36, 9.5], [12.18, 2.67, 3.71], [0.53, 9.25, 5.82], [5.18, 10.98, 4.42], [12.26, 2.77, 9.46], [8.19, 4.33, 8.54], [7.12, 9.6, 8.75], [9.63, 10.75, 2.79], [2.07, 6.76, 9.05]], "O": [[9.91, 4.87, 12.13], [11.99, 10.62, 3.7], [4.91, 10.66, 1.79], [8.46, 2.79, 0.82], [6.18, 10.87, 11.94], [1.27, 0.01, 10.26], [7.18, 9.79, 3.06], [5.52, 8.04, 4.17], [10.54, 2.18, 11.43], [7.2, 8.3, 11.31], [2.28, 9.34, 8.07], [12.14, 1.74, 6.64], [2.42, 7.33, 0.69], [2.42, 2.0, 8.45], [11.13, 7.96, 2.33], [8.76, 7.4, 8.64], [12.16, 4.99, 2.1], [4.02, 5.16, 2.79], [2.31, 2.95, 2.73], [1.16, 9.53, 1.67], [7.77, 0.11, 1.53], [5.11, 7.97, 0.53], [9.28, 10.07, 10.3], [7.75, 0.37, 4.41], [0.47, 5.18, 10.91], [7.39, 0.01, 8.9], [7.28, 5.76, 4.07], [0.64, 6.88, 6.86], [10.55, 4.93, 9.4], [4.94, 9.89, 6.85], [2.5, 10.26, 4.05], [7.31, 3.14, 4.9], [9.68, 2.39, 7.4], [9.72, 4.37, 3.43], [8.5, 9.86, 0.63], [5.16, 2.73, 2.2], [11.07, 9.62, 0.07], [1.99, 2.4, 11.5], [3.76, 7.93, 10.6], [6.56, 5.12, 10.49], [0.87, 6.99, 4.18], [5.63, 7.31, 8.93], [4.54, 5.39, 11.9], [7.34, 7.47, 2.0], [9.95, 1.21, 2.74], [3.37, 12.13, 12.26], [1.12, 0.42, 4.45], [2.19, 2.55, 5.81], [6.34, 5.21, 7.06], [6.19, 2.68, 9.04], [5.95, 0.99, 11.1], [4.62, 10.62, 9.52], [1.25, 8.9, 11.21], [10.77, 0.41, 8.98], [3.84, 4.53, 9.37], [5.33, 1.09, 5.61], [12.01, 4.84, 5.11], [9.78, 6.65, 4.69], [0.16, 11.58, 6.97], [11.58, 7.47, 9.32], [10.67, 9.06, 7.29], [3.75, 6.46, 6.86], [1.59, 4.48, 7.57]], "Te": [[1.27, 11.21, 2.99], [10.48, 0.72, 7.18], [7.11, 1.54, 5.83], [12.27, 8.33, 0.79], [10.31, 3.22, 0.62], [8.11, 1.59, 2.62], [11.12, 6.0, 10.8], [1.42, 0.61, 6.34], [5.54, 6.87, 7.03], [5.23, 12.19, 0.58], [2.79, 0.94, 10.7], [9.18, 8.75, 11.6], [3.97, 3.39, 3.48], [8.78, 5.01, 4.93], [10.4, 7.28, 7.76], [3.61, 10.65, 7.95], [5.75, 0.83, 9.22], [3.1, 3.35, 7.34], [1.31, 5.64, 5.66], [2.97, 8.86, 12.05], [7.34, 7.94, 3.83], [5.05, 3.94, 10.66]], "Zr": [[6.47, 9.34, 1.08], [5.55, 7.04, 10.97], [11.41, 6.18, 3.4]]}}, "density": {"method": "The volume that VASP's r²SCAN+rVV10 gave after the learned potential's quench.", "known_error": "It was 4% from the measured density (root mean square) in 45 oxide glasses and dense films.", "g_per_cm3": 5.22}, "thermal_conductivity": {"method": "Calculated by the harmonic theory of Allen and Feldman, in r²SCAN+rVV10 without spin, by our plane-wave PAW DFT code. That relaxed the cell's atoms again at its volume, to 0.003 eV/Å, and found its force constants by perturbation theory, at 500 eV and Γ. They were interpolated to 4×4×4 wavevectors, with the long-ranged forces of the Born charges. A mode's diffusivity sums its couplings to the others by the heat flux, and we gave that sum's delta function a Gaussian's standard deviation of 0.74 meV, which is four spacings of the lower half of the modes. The modes have Bose–Einstein statistics, and the structure is frozen at every temperature. Anharmonicity, the long free paths of sound waves, any electrons' heat and a film's interfaces are left out.", "known_error": "It usually reads low, and it failed its check on films. For about 55 bulk oxide glasses at room temperature, it gave a median 0.8 of the measured value, and 0.65 to 1.1 for eight in ten. About a quarter of those were measured as diffusivities, which we multiplied by our own heat capacities. For 19 oxide and nitride films the median was 0.8 too, but that range was 0.5 to 1.6, and it predicted the changes between one laboratory's films no better than assuming none. In–Zn and In–Ga–Zn oxides read 0.45 to 0.75, and no oxide of Hf or Zr could be checked. Other temperatures are nearly unchecked, and the cold values can be much lower still, as Si₃N₄'s was at 100 K.", "at_300_k_w_per_m_k": 0.413, "along_x_y_and_z_at_300_k_w_per_m_k": [0.413, 0.443, 0.383], "by_temperature_w_per_m_k": {"100 K": 0.279, "150 K": 0.334, "200 K": 0.37, "250 K": 0.395, "300 K": 0.413, "400 K": 0.435, "500 K": 0.448, "600 K": 0.455}}, "dielectric_response": {"method": "Perturbation theory in r²SCAN+rVV10 by our DFT code, on a shifted 2×2×2 mesh, with the ions' part from the harmonic modes at Γ. One soft mode can dominate that part in a cell.", "known_error": "These weren't themselves checked against measurements. In 356 oxide cells both constants were a median 2% above those of a method in VASP, whose static constant erred by about 25% against measured oxides. That one was 1.6 to 1.8 times too high for five of nine films with much La or Zr, and only 0.4 to 0.6 of the four highest measured constants, those of Nb₂O₅, SrTa₂O₆, LaLuO₃ and a bismuth borate.", "electronic_dielectric_constant": 3.72, "static_dielectric_constant": 20.4, "mean_born_charges_e": {"Ba": 2.8, "O": -2.01, "Te": 3.47, "Zr": 4.67}}, "run_times": ["r²SCAN+rVV10 relaxation, perturbation theory with a field and Allen–Feldman sums in our DFT code (101 atoms): 883 s on 16 vCPUs (AMD EPYC)."]}